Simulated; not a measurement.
{"formula": "CaGe3S4", "space_group": "Cmcm", "property": "relaxed structure and formation energy", "method": {"name": "r²SCAN", "program": "dft", "known_error": "On compounds other than oxides and halides in our tests, it missed measured formation enthalpies by 0.06 eV per atom and volumes by 1.6% on average. Its competing phases and elements may have used one too. Put on one zero, their energies agreed within 0.13 meV per atom in nine of ten, but about one magnetic run in fifty ended in another state."}, "notes": ["A learned potential took the relaxation's first steps, and DFT finished it. No distortion of lower symmetry was looked for, except any that an order of spins or orbitals brings, so the crystal may be unstable against one.", "The hull is built from a list of measured and predicted phases of these elements, in the same method. Most of those were relaxed by a learned potential and then loosely by DFT, which in a few left the potential's cell as it was.", "A label such as Ge1 counts that element's sites, in the structure's order.", "The formation energy is relative to fcc Ca, diamond Ge and orthorhombic S₈.", "Our list of phases has no other structure of this formula, so none was compared."], "values": {"formation_energy_eV_per_atom": -0.732, "energy_above_hull_meV_per_atom": 122, "cohesive_energy_eV_per_atom": 3.92, "band_gap_eV": 0.79, "gap_is_direct": true, "least_direct_gap_eV": 0.79, "density_g_per_cm3": 3.62, "volume_Å3_per_atom": 22.15, "magnetic_order": "none", "dimensions_of_bonding": 3, "is_polar": false, "nearest_neighbours_Å": {"Ge–S": 2.44, "Ca–S": 2.83}, "neighbours": {"Ca": "6 S (4 at 2.83 and 2 at 2.84 Å) [CaS₆ octahedron, angles 80 to 96°]", "Ge1": "4 S (2 at 2.45 and 2 at 2.80 Å, the nearest two 96° apart) [GeS₄, with angles of 96, 98 and 157°; 2 more S at 3.21 Å]", "Ge2": "4 S (2 at 2.44 and 2 at 2.81 Å, the nearest two 91° apart) [GeS₄, with angles of 91, 93, 96 and 166°; 2 more S at 3.21 Å]", "S1": "3 Ge (2 at 2.44 and 1 at 2.80 Å, the nearest two 89° apart) and 1 Ca at 2.84 Å", "S2": "3 Ge (1 at 2.45 and 2 at 2.81 Å) and 2 Ca at 2.83 Å"}, "shortest_distances_of_other_pairs_Å": {"Ge–Ge": 3.41, "Ca–Ge": 3.79}, "lowest_mixture_of_other_formulas": [{"formula": "Ca2GeS4", "space_group": "Pnma", "share_of_atoms": 0.438, "formation_energy_eV_per_atom": -1.609, "structure_is_from": "the Materials Project"}, {"formula": "GeS2", "space_group": "P2_1/c", "share_of_atoms": 0.375, "formation_energy_eV_per_atom": -0.402, "structure_is_from": "the Materials Project"}, {"formula": "Ge", "share_of_atoms": 0.188}], "energy_above_that_mixture_meV_per_atom": 122}, "structure": {"cell": {"a": 7.726, "b": 8.244, "c": 11.128}, "sites": [["Ca", "4c", 0, 0.2416, 0.25], ["Ge", "4c", 0, 0.7813, 0.25], ["Ge", "8e", 0.2794, 0, 0], ["S", "8f", 0, 0.2879, 0.5033], ["S", "8g", 0.2364, 0.9798, 0.25]], "relaxed_in": "r²SCAN", "before_relaxation": {"source": "a calculated one from the Open Quantum Materials Database", "space_group": "Cmcm", "cell": {"a": 7.797, "b": 8.105, "c": 11.11}, "sites": [["Ca", "4c", 0, 0.2451, 0.25], ["Ge", "4c", 0, 0.7759, 0.25], ["Ge", "8e", 0.2775, 0, 0], ["S", "8f", 0, 0.2785, 0.5042], ["S", "8g", 0.2393, 0.9851, 0.25]]}}, "notes_on_the_results": {"notes": ["Through its 6 S, Ca shares edges with 5 Ge, and corners with 4 Ca (Ca–S–Ca 174°) and 8 Ge. Through its 4 S, Ge1 shares an edge with 1 Ca, and corners with 4 Ca and 8 Ge (Ge–S–Ge 97 to 99°). Through its 4 S, Ge2 shares edges with 2 Ca and 1 Ge, and corners with 2 Ca and 6 Ge (Ge–S–Ge 97 to 165°).", "No moments survive from a start with parallel spins.", "The band gap is direct, at the zone-boundary point k = (0, 1, 0). Here k is in the reciprocal axes of the conventional cell.", "At its size, the gap in r²SCAN is typically 20 to 40% too narrow, by our tests, and can be under half the real one."]}, "run_times": {"relaxation_and_ground_state": ["The learned potential PET-MAD, first guess at the structure, which DFT may not use (16 atoms): 15 s on 4 vCPUs (AMD EPYC).", "r²SCAN single point, 2 runs (16 atoms): 23 s (144 k-points) and 26 s (32 k-points, spin-polarised) on 4 vCPUs (AMD EPYC).", "r²SCAN relaxation (16 atoms, 75 k-points, 7 steps): 21 s on 16 vCPUs (AMD EPYC).", "r²SCAN single point with band energies (16 atoms, 64 k-points, bands at 100 k-points): 23 s on 16 vCPUs (AMD EPYC).", "r²SCAN single point with band energies, 2 runs (16 atoms, 64 k-points): 21 s (bands at 7 k-points) and 22 s (bands at 13 k-points) on 4 vCPUs (AMD EPYC).", "Together these used 19 vCPU-minutes."]}}